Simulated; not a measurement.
{"formula": "Rb2TlGeBr5", "space_group": "Cmc2_1", "property": "orbital make-up of the electronic states", "method": {"name": "r²SCAN+rVV10, with Löwdin's projections of the states", "program": "our DFT code", "known_error": "In our tests on 61 crystals, our DFT code and VASP agreed within 0.05 eV on a centre and 1 point on a share nine times in ten, but another choice of orbitals often changes a share by 10 to 60% of itself, and typically moves a centre by 0.1 eV, or by 0.3 for an early metal's d and 0.7 for a metal's p."}, "notes": ["Our DFT code projects the states on free atoms' orbitals, made orthogonal by Löwdin's method, and our own script averages over energy, so counts and shares are approximate.", "A shell's centre is the mean energy of the middle 80% of its filled states, over all its element's atoms, and its marks are the means around their 10% and 90% points. Its count includes its share of the bonds, so a formally empty shell has one too.", "Energies are from the valence-band top, and states are counted down to −17 eV. A shell may have gaps between its marks, so its centre is a mean and needn't be a level. Weight in a distant band can pull a mark far out, and the centre too.", "The shares of the highest filled and the lowest empty state are means over any states that are degenerate with them. Those within 0.3 eV can differ, since a flatter band nearby can outweigh that state.", "The rest of the states lies in shells that aren't named, such as most elements' outer s, or in no orbital, as between the atoms. Most metals' empty p shells aren't projected on, so their neighbours' counts and shares take in part of that weight.", "These states are calculated without spin–orbit coupling, which would split Br 4p, Rb 4p and Tl 6p.", "The remaining notes are on the crystal's structure and ground state.", "Without spin–orbit coupling, the gap in r²SCAN+rVV10 of a halide of Tl or Pb is typically about 10% too narrow."], "structure": {"cell": {"a": 5.367, "b": 18.785, "c": 12.11}, "sites": [["Rb", "4a", 0, 0.104, 0], ["Rb", "4a", 0, 0.1422, 0.3682], ["Tl", "4a", 0, 0.2121, 0.6722], ["Ge", "4a", 0, 0.4679, 0.2489], ["Br", "4a", 0, 0.0274, 0.7214], ["Br", "4a", 0, 0.2829, 0.0131], ["Br", "4a", 0, 0.3359, 0.3323], ["Br", "4a", 0, 0.376, 0.6826], ["Br", "4a", 0, 0.4829, 0.941]], "relaxed_in": "r²SCAN+rVV10", "starting_structure": "a calculated one from the Alexandria database"}, "values": {"filled_shells": {"Rb 4p": {"electrons_per_atom": 6.0, "centre_eV": -10.48, "lower_mark_eV": -10.7, "upper_mark_eV": -10.3}, "Tl 6s": {"electrons_per_atom": 1.9, "centre_eV": -4.34, "lower_mark_eV": -5.3, "upper_mark_eV": -1.0}, "Tl 6p": {"electrons_per_atom": 0.8, "centre_eV": null, "lower_mark_eV": null, "upper_mark_eV": -1.6}, "Ge 4s": {"electrons_per_atom": 1.9, "centre_eV": -6.68, "lower_mark_eV": -10.3, "upper_mark_eV": -0.9}, "Ge 4p": {"electrons_per_atom": 1.7, "centre_eV": null, "lower_mark_eV": null, "upper_mark_eV": -1.7}, "Br 4p": {"electrons_per_atom": 5.5, "centre_eV": -2.37, "lower_mark_eV": -4.2, "upper_mark_eV": -1.3}}, "shares_within_0.3_eV_of_the_valence_band_top_percent": {"Br 4p": 60, "Ge 4s": 28, "Ge 4p": 7, "Tl 6s": 2, "Tl 6p": 1, "the rest": 2}, "shares_within_0.3_eV_of_the_conduction_band_bottom_percent": {"Ge 4p": 73, "Br 4p": 10, "Tl 6p": 2, "Ge 4s": 1, "the rest": 14}, "shares_of_the_highest_filled_state_percent": {"Br 4p": 62, "Ge 4s": 31, "Ge 4p": 4, "Tl 6s": 2, "the rest": 1}, "shares_of_the_lowest_empty_state_percent": {"Ge 4p": 77, "Br 4p": 6, "Tl 6p": 2, "the rest": 16}}, "ground_state": {"method": "r²SCAN+rVV10", "program": "our DFT code", "energy_above_hull_meV_per_atom": 36, "magnetic_order": "none"}, "notes_on_the_results": {"notes": ["Part of Tl 6p lies far down, among the s bands, which pull its lower mark down to −14.4 eV, and can pull its centre too, which comes out at −4.38 eV, so neither is given as a value.", "Part of Ge 4p lies far down, among the s bands, which pull its lower mark down to −14.6 eV, and can pull its centre too, which comes out at −4.80 eV, so neither is given as a value.", "The highest energy at which Rb 4p holds most of the states is −10.30 eV, and the next band begins 1.65 eV above that."]}, "run_times": {"this_property": ["Our DFT code, r²SCAN+rVV10 single point with density of states (18 atoms, 75 k-points, 605-point k-mesh for the density of states): 3.5 min on 16 vCPUs (Intel Xeon)."]}}